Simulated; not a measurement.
{"formula": "PbF2", "space_group": "Fm-3m", "property": "relaxed structure and ground state", "method": {"name": "PBE+D3", "program": "dft", "in_general": "The crystal is relaxed with density functional theory in a plane-wave PAW code, using PBE+D3, with spin. That is PBE, a GGA functional, with the D3(BJ) correction for dispersion forces. DFT starts from a learned potential's guess (PET-MAD or PET-OMat) where that lies near the starting structure, and from the starting structure too where the guess goes far. A few collinear magnetic orders are tried wherever a moment survives, and the relaxation keeps the starting symmetry unless such an order lowers it. All this is at 0 K, for perfectly ordered crystals, without zero-point energy, spin–orbit coupling or a Hubbard U.", "caveats": ["Spin–orbit coupling, which is left out, may narrow this gap. In our tests on 186 insulators with lead, pooled over methods from PBE and r²SCAN to hybrids and G₀W₀, it took 0.3 eV off the gap in the median, and up to 1.4."]}, "structure": {"cell": {"a": 5.963}, "sites": [["Pb", "4a", 0, 0, 0], ["F", "8c", 0.25, 0.25, 0.25]], "relaxed_in": "PBE+D3", "starting_structure": "a measured one from the Crystallography Open Database", "before_relaxation": {"space_group": "Fm-3m", "cell": {"a": 5.94}, "sites": [["Pb", "4a", 0, 0, 0], ["F", "8c", 0.25, 0.25, 0.25]]}}, "values": {"volume_Å3_per_atom": 17.67, "density_g_per_cm3": 7.68, "formation_energy_eV_per_atom": -2.383, "band_gap_eV": 4.42, "least_direct_gap_eV": 4.56, "magnetic_order": "none"}, "measured": ["Measured at an unlisted temperature: a = 5.940 Å (Achary and Tyagi, Powder Diffraction, 2005; COD 9014557). The relaxed volume is 1.2% larger."], "notes_on_the_results": {"notes": ["Relaxed PbF₂: space group Fm-3m, 3 atoms in the primitive cell, 17.67 Å³ per atom, 7.68 g/cm³", "Neighbours: Pb has 8 F at 2.58 Å [PbF₈ cube]. F has 4 Pb at 2.58 Å.", "Formation energy: −2.383 eV per atom, from fcc Pb (space group Fm-3m) and F₂ molecules.", "Magnetism: no moments survive from a start with parallel spins.", "Band gap (PBE+D3): 4.42 eV, indirect, from W to X. The least direct gap is 4.56 eV, at X. Spin–orbit coupling, which is left out, may narrow this gap. In our tests on 186 insulators with lead, pooled over methods from PBE and r²SCAN to hybrids and G₀W₀, it took 0.3 eV off the gap in the median, and up to 1.4."]}, "run_times": {"this_calculation": ["PBE+D3 single point (3 atoms, 6×6×6 k-mesh, spin-polarised): 2 s on 4 vCPUs (Intel Xeon).", "PBE+D3 relaxation, 2 runs (3 atoms): 3 s (6×6×6 k-mesh, 5 steps) and 4 s (9×9×9 k-mesh, 2 steps) on 4 vCPUs (Intel Xeon).", "PBE+D3 single point with band energies, 2 runs (3 atoms, 6×6×6 k-mesh): 1 s (bands at 47 k-points) and 2 s (bands at 9 k-points) on 4 vCPUs (Intel Xeon).", "s-dftd3, D3 dispersion energies at several volumes (3 atoms): 1 s on 4 vCPUs (AMD EPYC).", "Together these used 52 vCPU-seconds."]}}